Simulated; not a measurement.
{"formula": "LiSr2ReN4", "space_group": "P2_1/m", "property": "quasiparticle band gap", "method": {"name": "G₀W₀ from r²SCAN with the DFT code's correction for the incomplete basis, without phonons or spin–orbit coupling, but for the values that name the coupling", "program": "The DFT code, with the basis correction from", "known_error": "In our tests on 13 compounds of Ru, Pd, Os, Ir or Pt, G₀W₀ from r²SCAN with the basis correction and the self-energy's diagonal alone missed 8 measured band gaps by 0.1 eV on average (by 13% in the median) and by 0.3 at worst, and was too wide in 5 and too narrow in 3. It lay from 0.12 eV below to 0.54 eV above the 5 measured optical gaps, which excitons can lower, and differed from them by 10% in the median. Spin–orbit coupling was included in those tests. No compound of Re was in those tests. No compound in those tests contains N, or has a measured gap over 2 eV, so the error may be larger here."}, "notes": ["For the gap with spin–orbit coupling, each band edge is moved as the coupling moves it in r²SCAN.", "Excitons absorb light below this gap: by some tens of meV in a covalent semiconductor, by up to several tenths of an eV in an oxide, and by 1 to 4 eV where molecular ions or separate groups, such as NO₂⁻ or VO₄³⁻, hold them.", "Coordinates of k are in the reciprocal axes of the conventional cell."], "caution": "Some of these results are doubtful; see the notes after them.", "structure": {"cell": {"a": 6.167, "b": 5.852, "c": 6.888, "beta": 106.51}, "sites": [["Li", "2e", 0.1904, 0.25, 0.3106], ["Sr", "2e", 0.7175, 0.25, 0.4311], ["Sr", "2e", 0.7614, 0.25, 0.9432], ["Re", "2e", 0.2168, 0.25, 0.798], ["N", "2e", 0.3817, 0.25, 0.0625], ["N", "2e", 0.3994, 0.25, 0.6283], ["N", "4f", 0.0302, 0.0054, 0.7482]], "relaxed_in": "r²SCAN", "starting_structure": "a calculated one from the Materials Project"}, "values": {"band_gap_eV": 3.24, "gap_type": "direct, or nearly so", "valence_top_at": "Γ", "conduction_bottom_at": "Γ", "least_direct_gap_eV": 3.24, "numerical_error_eV": 0.25, "quasiparticle_weight_at_valence_top": 0.76, "quasiparticle_weight_at_conduction_bottom": 0.8, "gap_between_the_same_states_in_r²SCAN_eV": 2.22, "gap_between_the_same_states_with_bare_exchange_eV": 9.3, "band_gap_with_spin_orbit_eV": 3.25, "least_direct_gap_with_spin_orbit_eV": 3.25}, "ground_state": {"method": "r²SCAN", "program": "dft", "energy_above_hull_meV_per_atom": 0, "band_gap_eV": 2.2, "band_gap_with_spin_orbit_eV": 2.21, "magnetic_order": "none"}, "notes_on_the_results": {"notes": ["Other k-points, in another valley or along a flat band, lie so near an edge in energy that whether the gap is direct is too close to tell. Taken at face value, the valence band is about as high at a point near k = (0.48, 0, −0.28) as at Γ.", "In r²SCAN the valence-band top is at a point near k = (0.48, 0, −0.28), where G₀W₀'s band is too near its own top to tell which is higher.", "On 32 k-points, with the screening and the empty bands cut off at 100 eV, G₀W₀'s gap is an unconverged 3.16 eV between the final edge states. Extrapolating the mesh, from 16 and 32 points, changes that by 0.00 eV. The DFT code's own correction for the incomplete basis, taken from two further runs on that finer mesh, one without it and one with it and with the program's own choice of bands and screening cutoff, changes it by +0.09 eV. The numerical error is about ±0.25 eV, mostly from the basis. The basis's share of that error isn't measured for this crystal, but is taken as 40% of the correction, and at least 0.25 eV.", "The compact d levels of Re converge very slowly with the basis in GW, so where they form a band edge, the gap rests on the DFT code's correction for that basis, and may be off by a few tenths of an eV. Its accuracy isn't established for Re, where the error may be larger.", "Spin–orbit coupling changes r²SCAN's gap by under 0.02 eV.", "As is usual, this G₀W₀ takes only the self-energy's diagonal, and linearises the quasiparticle equation. The weights Z are from the runs without the basis correction.", "The DFT code gives the quasiparticle levels and their correction for the basis, and our own scripts extrapolate them in k-points and interpolate them onto a denser mesh of k-points."]}, "run_times": {"this_property": ["G₀W₀@r²SCAN quasiparticle energies with their ground state (16 atoms, 16 k-points, 599 bands, 100 eV screening cutoff): 53 s on 4 vCPUs (AMD EPYC).", "G₀W₀@r²SCAN quasiparticle energies with their ground state (16 atoms, 32 k-points, 599 bands, 100 eV screening cutoff): 33 s on 16 vCPUs (AMD EPYC).", "r²SCAN single point with band energies, 2 runs (16 atoms, 40 k-points): 10 s (bands at 10 k-points) and 10 s (bands at 2 k-points) on 4 vCPUs (AMD EPYC).", "G₀W₀@r²SCAN quasiparticle energies without the basis correction, with their ground state (16 atoms, 32 k-points, 599 bands, 100 eV screening cutoff): 81 s on 4 vCPUs (Intel Xeon).", "G₀W₀@r²SCAN quasiparticle energies with the basis correction, with their ground state (16 atoms, 32 k-points, 383 bands, 100 eV screening cutoff): 80 s on 4 vCPUs (Intel Xeon).", "r²SCAN+SOC single point with band energies (16 atoms, 40 k-points, with a search for the band edges over many further k-points): 12 s on 16 vCPUs (AMD EPYC).", "Together these used 28 vCPU-minutes."]}}